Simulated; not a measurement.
{"formula": "Cr2Al", "space_group": "I4/mmm", "property": "phonon spectrum", "method": {"name": "harmonic phonons by finite displacements in r²SCAN", "program": "The DFT code for the forces and phonopy 4.13 for the interpolation, with our own scripts for the force constants and sums", "known_error": "In our tests on crystals that r²SCAN makes magnetic metals, the highest optical frequency at Γ, without any longitudinal shift, was typically 4% from the measured one and at worst 19% (12 crystals), but it gave a stable ferromagnet (hcp Co) a large imaginary mode in two programs."}, "notes": ["The force constants are from frozen waves at 9 distinct wavevectors, on a superlattice that is at least 8 Å across.", "The electrons are smeared by 0.15 eV, which weakens any anomaly that comes from the Fermi surface.", "On a superlattice under 10 Å across the displacements may be off by 5% or more, since it has few of the long waves on which they rest.", "The sums over the modes are given whether or not the crystal survives to each temperature, and leave out anharmonicity, thermal expansion, the electrons' part and the spins' part.", "The k-points can move a metal's low modes far: in our tests a denser mesh raised one by half in one metal, and made a large imaginary one real in another.", "An instability that the Fermi surface causes between the calculated wavevectors could be missed, as could a weak one to a uniform strain.", "The Debye temperature is that of a Debye spectrum with the same mean frequency, and can lie far from the usual one, which rests on the sound waves.", "The dispersion's lines are in the reciprocal axes of the conventional cell, and run from Γ up to the wave that doubles the primitive cell. A point with * is interpolated, which is least sure for the lowest branches, and can make a real mode imaginary. On a superlattice under 10 Å across, a low mode with * can be off by half or more, as one was in our test of HfVGe.", "Wavevectors q are in the reciprocal axes of the conventional cell.", "The remaining notes are on the crystal's structure and ground state.", "r²SCAN puts the magnetic metals Cr, Fe and Co too low in energy beside many of their compounds, so one that has been made can seem unstable, most of all where that element is among its competing phases.", "r²SCAN can give a metal moments that are too large, or that the real one lacks, and can choose the wrong order."], "caution": "Some of these results are doubtful; see the notes after them.", "values": {"has_imaginary_modes": false, "highest_frequency_cm-1": 380, "optical_frequencies_at_gamma_cm-1": [245, 245, 288, 319, 319, 325], "frequencies_at_zone_boundary_cm-1": {"q = (0, 0, 1)": [170, 170, 181, 181, 194, 223, 313, 325, 325], "q = (1/2, 0, 1/2)": [190, 210, 218, 222, 235, 279, 301, 337, 366], "q = (1/2, 1/2, 0)": [197, 219, 233, 249, 266, 273, 329, 380, 380]}, "dispersion_cm-1": {"(ζ, 0, 0)": {"ζ = 0": [0, 0, 0, 245, 245, 288, 319, 319, 325], "ζ = 1/4*": [130, 139, 172, 238, 246, 250, 314, 342, 347], "ζ = 1/2": [189, 204, 222, 226, 236, 275, 301, 343, 362], "ζ = 3/4*": [149, 170, 197, 210, 254, 267, 316, 329, 331], "ζ = 1": [170, 170, 181, 181, 194, 223, 313, 325, 325]}, "(ζ, ζ, 0)": {"ζ = 0": [0, 0, 0, 245, 245, 288, 319, 319, 325], "ζ = 1/8*": [78, 94, 142, 241, 249, 264, 325, 329, 336], "ζ = 1/4*": [142, 172, 229, 240, 249, 259, 335, 344, 347], "ζ = 3/8*": [183, 216, 218, 254, 265, 269, 339, 362, 368], "ζ = 1/2": [197, 219, 233, 249, 266, 273, 329, 380, 380]}, "(0, 0, ζ)": {"ζ = 0": [0, 0, 0, 245, 245, 288, 319, 319, 325], "ζ = 1/4*": [48, 48, 58, 240, 240, 284, 320, 320, 324], "ζ = 1/2": [95, 95, 112, 228, 228, 271, 320, 323, 323], "ζ = 3/4*": [138, 138, 161, 206, 206, 247, 315, 325, 325], "ζ = 1": [170, 170, 181, 181, 194, 223, 313, 325, 325]}}, "density_of_states": {"bin_width_cm-1": 20, "percent_of_modes": [0, 0, 0, 0, 1, 1, 2, 3, 4, 8, 12, 13, 16, 7, 0, 4, 11, 13, 5]}, "mean_frequency_cm-1": 258, "mean_frequency_by_element_cm-1": {"Cr": 235, "Al": 305}, "debye_temperature_of_the_mean_frequency_K": 495, "widest_gap_cm-1": 13, "branch_groups": [{"branches": 6, "range_cm-1": [0, 288], "kinetic_energy_percent": {"Cr": 87, "Al": 13}}, {"branches": 3, "range_cm-1": [301, 380], "kinetic_energy_percent": {"Al": 74, "Cr": 26}}], "zero_point_energy_meV_per_atom": 48.0, "vibrational_free_energy_meV_per_atom": {"50 K": 48, "100 K": 47, "200 K": 37, "298 K": 19, "600 K": -78, "1000 K": -265}, "vibrational_entropy_J_per_K_mol_atoms": {"50 K": 0.5, "100 K": 4.0, "200 K": 14.0, "298 K": 22.2, "600 K": 38.4, "1000 K": 50.8}, "isochoric_heat_capacity_J_per_K_mol_atoms": {"50 K": 1.8, "100 K": 9.5, "200 K": 18.7, "298 K": 21.8, "600 K": 24.1, "1000 K": 24.6}, "isochoric_specific_heat_at_298_K_J_per_g_K": 0.5, "mean_on_site_force_constant_N_per_m": {"Cr": 179, "Al": 154}, "rms_displacement_along_one_axis_at_298_K_Å": {"Cr": 0.06, "Al": 0.067}, "rms_displacement_along_one_axis_at_0_K_Å": {"Cr": 0.039, "Al": 0.047}, "rms_displacement_by_axis_at_298_K_Å": {"Cr": {"c": 0.062, "perpendicular to c": 0.059}, "Al": {"c": 0.066, "perpendicular to c": 0.067}}}, "structure": {"cell": {"a": 3.01, "c": 8.852}, "sites": [["Cr", "4e", 0, 0, 0.3253], ["Al", "2a", 0, 0, 0]], "relaxed_in": "r²SCAN", "starting_structure": "a calculated one from the Materials Project"}, "ground_state": {"method": "r²SCAN", "program": "dft", "energy_above_hull_meV_per_atom": 15, "magnetic_order": "antiferromagnetic"}, "notes_on_the_results": {"notes": ["The zone's boundary is listed only where a wave doubles the cell. The softest mode there has 100% of its kinetic energy on Cr, and moves the atoms mostly perpendicular to c. Cr moves furthest.", "It's calculated as a metal, without LO–TO splitting, so if the real crystal has a gap, the top of each band of modes may be too low.", "The forces are those of its calculated antiferromagnetic order at 0 K."]}, "run_times": {"this_property": ["r²SCAN single point (6 atoms, 2,048 k-points, spin-polarised): 31 s on 4 vCPUs (Intel Xeon).", "r²SCAN single point, 23 runs (spin-polarised): from 20 s (6 atoms, 2,048 k-points) to 5.0 min (24 atoms, 512 k-points) on 16 vCPUs, summing to 45 min.", "phonopy, phonon spectrum and thermal properties from given force constants (3 atoms): 2 s on 4 vCPUs (AMD EPYC).", "phonopy, phonon density of states from given force constants (3 atoms): 2 s on 4 vCPUs (AMD EPYC).", "phonopy, phonon dispersion from given force constants (3 atoms): 2 s on 4 vCPUs (AMD EPYC).", "Together these used 12 vCPU-hours."]}}